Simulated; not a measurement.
{"formula": "Bi2MnScO6", "space_group": "C2/c", "property": "band gap", "method": {"name": "HSE06, without phonons or spin–orbit coupling, but for the values that name the coupling", "program": "dft", "known_error": "In our tests on 44 magnetic insulators of 3d metals, HSE06 missed the measured gap, mostly an edge of absorption, by 0.7 eV on average, and was usually too wide."}, "notes": ["Whether the gap is direct is judged in the zone of the magnetic cell, which is twice as large as the crystal's primitive cell and folds its bands.", "Excitations within a partly filled d shell can absorb light far below this gap.", "That is with the moments along c, and is only an estimate, since a magnet's band edges may be other states in the two methods.", "The remaining notes are on the crystal's structure and ground state.", "r²SCAN+U can choose the wrong magnetic order, or give one to a crystal that really has none."], "caution": "The crystal's structure or ground state is in some doubt; see the notes after the results.", "values": {"band_gap_eV": 3.32, "gap_type": "indirect", "least_direct_gap_eV": 3.36, "band_gap_with_spin_orbit_eV": 3.3, "sizes_of_the_largest_moments_within_atomic_spheres_μB": {"Mn": 3.33}}, "structure": {"cell": {"a": 9.613, "b": 5.8, "c": 9.829, "beta": 107.38}, "sites": [["Bi", "8f", 0.1349, 0.213, 0.6241], ["Mn", "4c", 0.25, 0.25, 0], ["Sc", "4e", 0, 0.2213, 0.25], ["O", "8f", 0.094, 0.1651, 0.0846], ["O", "8f", 0.1516, 0.065, 0.8379], ["O", "8f", 0.1565, 0.4241, 0.3792]], "relaxed_in": "r²SCAN+U (U = 1.7 eV on Mn)", "starting_structure": "a calculated one from the Materials Project"}, "ground_state": {"method": "r²SCAN+U", "program": "dft", "energy_above_hull_meV_per_atom": 33, "band_gap_eV": 1.91, "band_gap_with_spin_orbit_eV": 1.88, "magnetic_order": "antiferromagnetic", "kind_of_order_is_decided_in_this_method": false}, "notes_on_the_results": {"notes": ["The gap with spin–orbit coupling is HSE06's, less the 0.02 eV that the coupling takes from the gap in r²SCAN+U on this structure.", "The remaining notes are on the crystal's structure and ground state.", "The magnetic order is undecided, since the lowest states are too close to rank with confidence.", "The gap depends on the order: in r²SCAN+U and on the same k-points, another state, with a net moment of 4.0 μB per formula unit, has a gap that is 0.12 eV narrower."]}, "run_times": {"this_property": ["HSE06 single point with band energies (40 atoms, 16 k-points, bands at 3 k-points, spin-polarised): 1.7 min on 32 vCPUs (AMD EPYC)."]}}